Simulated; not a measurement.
{"formula": "Ba2CaAu4Sn3", "space_group": "P-4m2", "property": "Mössbauer parameters", "of": {"nucleus": "197Au"}, "method": {"name": "r²SCAN", "program": "dft", "known_error": "Those of linear gold(I) were 11 to 38% too small, and those of square-planar gold(III) up to 1.9 mm/s off, most of all where the measured one is near zero."}, "notes": ["Spin–orbit coupling is left out, which can move the gradients at and beside Au and Sn. In our tests it moved some heavy elements' by next to nothing, and Bi's in Bi₂Se₃ by over half.", "The line was fitted to shifts from −1.47 to +2.45 mm/s, so one outside that range may be further off."], "structure": {"cell": {"a": 4.864, "c": 11.468}, "sites": [["Ba", "2g", 0, 0.5, 0.2711], ["Ca", "1a", 0, 0, 0], ["Au", "1c", 0.5, 0.5, 0.5], ["Au", "1d", 0, 0, 0.5], ["Au", "2g", 0, 0.5, 0.8595], ["Sn", "1b", 0.5, 0.5, 0], ["Sn", "2g", 0, 0.5, 0.6218]], "relaxed_in": "r²SCAN", "starting_structure": "a calculated one from the Alexandria database"}, "values": {"sites": {"Au1": {"isomer_shift_mm_per_s": null, "quadrupole_splitting_mm_per_s": -0.48, "Vzz_1e21_V_per_m2": -4.55, "asymmetry": 0, "Vzz_axis": "along c"}, "Au2": {"isomer_shift_mm_per_s": null, "quadrupole_splitting_mm_per_s": -0.29, "Vzz_1e21_V_per_m2": -2.77, "asymmetry": 0, "Vzz_axis": "along c"}, "Au3": {"isomer_shift_mm_per_s": null, "quadrupole_splitting_mm_per_s": 3.94, "Vzz_1e21_V_per_m2": 37.0, "asymmetry": 0.16, "Vzz_axis": "at right angles to c"}}}, "ground_state": {"method": "r²SCAN", "program": "dft", "energy_above_hull_meV_per_atom": 53, "magnetic_order": "none"}, "notes_on_the_results": {"notes": ["The parameters are for atoms at rest. Velocities are for the γ ray of 77.3 keV. The splitting has the sign of eQVzz, for the ground level's tabulated quadrupole moment Q of +547 mb (Stone, IAEA, INDC(NDS)-0833, 2021). A site's number counts its element's sites in the structure's order.", "At Au1 the isomer shift comes out as +3.19 mm/s.", "At Au2 the isomer shift comes out as +2.92 mm/s.", "At Au3 the isomer shift comes out as +4.63 mm/s.", "By Löwdin's projections in the DFT code, Au1's d orbitals hold 9.66 electrons, and dxy + dx²−y² − (dxz + dyz)/2 − dz² is +0.01, with z along the axis of Vzz; Au2's d orbitals hold 9.67 electrons, and dxy + dx²−y² − (dxz + dyz)/2 − dz² is 0.00, with z along the axis of Vzz; Au3's d orbitals hold 9.65 electrons, and dxy + dx²−y² − (dxz + dyz)/2 − dz² is 0.00, with z along the axis of Vzz. These counts move charge from anions to cations, so they compare only between sites with like neighbours, and to about 0.03 electron. A positive imbalance makes Vzz more positive, but uneven p orbitals, which aren't counted, often outweigh it.", "The isomer shift is against a source in Pt, from the density at the nucleus by a straight line that is fitted to the measured shifts of 12 sites. It misses those by nearly a fifth of their range, so the shift isn't given as a value."]}, "run_times": {"this_property": ["r²SCAN single point with electric field gradients (10 atoms, 1,440 k-points): 4.8 min on 4 vCPUs (Intel Xeon).", "r²SCAN single point with electric field gradients on a coarser k-mesh as a check (10 atoms, 726 k-points): 57 s on 4 vCPUs (Intel Xeon).", "r²SCAN single point (10 atoms, 294 k-points): 38 s on 4 vCPUs (AMD EPYC).", "Together these used 26 vCPU-minutes."]}}